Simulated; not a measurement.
{"formula": "CaMgNiGe2", "space_group": "I-4m2", "property": "relaxed structure and formation energy", "method": {"name": "r²SCAN", "program": "dft", "known_error": "On alloys and other crystals with few anions or none in our tests, it missed measured formation enthalpies by 0.05 eV per atom and volumes by 1.5% on average. Its competing phases and elements may have used any of our builds. Put on one zero, their energies agreed within 0.13 meV per atom in nine of ten, but about one magnetic run in fifty ended in another state."}, "notes": ["A learned potential took the relaxation's first steps, and DFT finished it. No distortion of lower symmetry was looked for, except any that an order of spins or orbitals brings, so the crystal may be unstable against one.", "The hull is built from a list of measured and predicted phases of these elements, in the same method. Most of those were relaxed by a learned potential and then loosely by DFT, which in a few left the potential's cell as it was.", "In our tests the cohesive energies of 22 transition metals missed by 0.4 eV per atom on average, and a compound carries its elements' errors in proportion.", "The states at the Fermi level are averaged over about 0.1 eV.", "Our list of phases has no other structure of this formula, so none was compared."], "values": {"formation_energy_eV_per_atom": -0.448, "energy_above_hull_meV_per_atom": 92, "cohesive_energy_eV_per_atom": 3.69, "band_gap_eV": 0.0, "states_at_fermi_level_per_eV_per_atom": 0.38, "unenhanced_sommerfeld_coefficient_mJ_per_K2_per_mol_of_atoms": 0.89, "density_g_per_cm3": 4.82, "volume_Å3_per_atom": 18.49, "magnetic_order": "none", "dimensions_of_bonding": 3, "is_polar": false, "nearest_neighbours_Å": {"Ge–Ge": 2.47, "Mg–Ge": 2.55, "Ni–Ge": 2.55, "Ca–Ge": 3.16}, "neighbours": {"Ca": "8 Ge at 3.16 Å, 4 Mg at 3.42 Å and 4 Ni at 3.42 Å", "Mg": "4 Ge at 2.55 Å, 4 Ni at 2.90 Å and 4 Ca at 3.42 Å", "Ni": "4 Ge at 2.55 Å, 4 Mg at 2.90 Å and 4 Ca at 3.42 Å", "Ge": "1 Ge at 2.47 Å, 2 Mg at 2.55 Å, 2 Ni at 2.55 Å and 4 Ca at 3.16 Å"}, "lowest_mixture_of_other_formulas": [{"formula": "CaNi2Ge2", "space_group": "I4/mmm", "share_of_atoms": 0.333, "formation_energy_eV_per_atom": -0.557, "structure_is_from": "the Materials Project"}, {"formula": "CaNiGe2", "space_group": "Cmcm", "share_of_atoms": 0.267, "formation_energy_eV_per_atom": -0.57, "structure_is_from": "the Materials Project"}, {"formula": "Mg2Ge", "space_group": "Fm-3m", "share_of_atoms": 0.2, "formation_energy_eV_per_atom": -0.351, "structure_is_from": "the Materials Project"}, {"formula": "CaMgGe", "space_group": "Pnma", "share_of_atoms": 0.2, "formation_energy_eV_per_atom": -0.661, "structure_is_from": "the Materials Project"}], "energy_above_that_mixture_meV_per_atom": 92}, "structure": {"cell": {"a": 4.107, "c": 10.959}, "sites": [["Ca", "2a", 0, 0, 0], ["Mg", "2c", 0, 0.5, 0.25], ["Ni", "2d", 0, 0.5, 0.75], ["Ge", "4e", 0, 0, 0.3872]], "relaxed_in": "r²SCAN", "before_relaxation": {"source": "a calculated one from the Alexandria database", "space_group": "I-4m2", "cell": {"a": 4.138, "c": 11.072}, "sites": [["Ca", "2a", 0, 0, 0], ["Mg", "2c", 0, 0.5, 0.25], ["Ni", "2d", 0, 0.5, 0.75], ["Ge", "4e", 0, 0, 0.387]]}}, "notes_on_the_results": {"notes": ["The formation energy is relative to fcc Ca, hcp Mg, ferromagnetic fcc Ni and diamond Ge.", "No lower state came from starting with parallel or opposed spins."]}, "run_times": {"relaxation_and_ground_state": ["The learned potential PET-OMat, first guess at the structure, which DFT may not use (5 atoms): 12 s on 4 vCPUs (Intel Xeon).", "r²SCAN single point, 10 runs: from 5 s (5 atoms, 392 k-points, light settings) to 21 s (10 atoms, 200 k-points, spin-polarised, light settings) on 4 vCPUs (AMD EPYC), summing to 99 s.", "r²SCAN single point (10 atoms, 288 k-points, spin-polarised, light settings): 11 s on 16 vCPUs (AMD EPYC).", "r²SCAN relaxation (5 atoms, 400 k-points, 5 steps): 11 s on 4 vCPUs (AMD EPYC).", "r²SCAN single point with band energies (5 atoms, 512 k-points, bands at 210 k-points): 17 s on 4 vCPUs (AMD EPYC).", "Together these used 12 vCPU-minutes."]}}